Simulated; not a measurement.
{"formula": "Ba2LaZn2TaO8", "space_group": "P4/mmm", "property": "electric field gradients and quadrupole couplings", "method": {"name": "r²SCAN", "program": "dft", "known_error": "In our tests on 74 crystals, 83 quadrupole couplings of various elements lay typically 10% from the measured ones, and within 25% four times in five, though small ones can be far off."}, "notes": ["The gradients are for atoms at rest. Vzz is the tensor's principal value of largest size. A coupling is the size of eQVzz/h, for the isotope's tabulated quadrupole moment Q (Stone, IAEA, INDC(NDS)-0833, 2021). A site's number counts its element's sites in the structure's order.", "Spin–orbit coupling is left out, which can move the gradients at and beside Ta. In our tests it moved some heavy elements' by next to nothing, and Bi's in Bi₂Se₃ by over half.", "The remaining notes are on the crystal's structure and ground state.", "The gap of an oxide of Zn, Cd, In or tetravalent Sn in r²SCAN is often half the real one."], "caution": "Some of these results are doubtful; see the notes after them.", "structure": {"cell": {"a": 4.037, "c": 11.829}, "sites": [["Ba", "2g", 0, 0, 0.3032], ["La", "1a", 0, 0, 0], ["Zn", "2h", 0.5, 0.5, 0.1579], ["Ta", "1d", 0.5, 0.5, 0.5], ["O", "2e", 0, 0.5, 0.5], ["O", "2h", 0.5, 0.5, 0.3351], ["O", "4i", 0, 0.5, 0.1316]], "relaxed_in": "r²SCAN", "starting_structure": "a calculated one from the Open Quantum Materials Database"}, "values": {"sites": {"Ba": {"Vzz_1e21_V_per_m2": 1.1, "asymmetry": 0.0, "isotope": "137Ba", "quadrupole_coupling_size_MHz": 6.26, "highest_NQR_line_MHz": 3.13}, "La": {"Vzz_1e21_V_per_m2": -4.67, "asymmetry": 0.0, "Vzz_axis": "along c", "isotope": "139La", "quadrupole_coupling_size_MHz": 23.3, "highest_NQR_line_MHz": 4.98}, "Zn": {"Vzz_1e21_V_per_m2": 9.08, "asymmetry": 0.0, "isotope": "67Zn", "quadrupole_coupling_size_MHz": 26.8, "highest_NQR_line_MHz": 8.04}, "Ta": {"Vzz_1e21_V_per_m2": -28.6, "asymmetry": 0.0, "isotope": "181Ta", "quadrupole_coupling_size_MHz": 2192, "highest_NQR_line_MHz": 470}, "O1": {"Vzz_1e21_V_per_m2": 2.46, "asymmetry": 0.9, "isotope": "17O", "quadrupole_coupling_size_MHz": 1.52, "highest_NQR_line_MHz": 0.409}, "O2": {"Vzz_1e21_V_per_m2": 1.31, "asymmetry": 0.0, "isotope": "17O", "quadrupole_coupling_size_MHz": 0.808, "highest_NQR_line_MHz": 0.242}, "O3": {"Vzz_1e21_V_per_m2": 5.8, "asymmetry": 0.45, "isotope": "17O", "quadrupole_coupling_size_MHz": 3.59, "highest_NQR_line_MHz": 1.04}}}, "ground_state": {"method": "r²SCAN", "program": "dft", "energy_above_hull_meV_per_atom": 30, "magnetic_order": "none"}, "notes_on_the_results": {"notes": ["Where the asymmetry is near 1, Vzz's sign and axis say little."]}, "run_times": {"this_property": ["r²SCAN single point with electric field gradients (14 atoms, 196 k-points): 14 s on 4 vCPUs (AMD EPYC)."]}}